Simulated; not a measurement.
{"formula": "CeRhTe", "space_group": "F-43m", "property": "band gap", "method": {"name": "HSE06, without phonons or spin–orbit coupling", "program": "dft", "known_error": "We have no test on such magnets, and in our tests on 44 magnetic insulators of 3d metals HSE06 missed the measured gap by 0.7 eV on average."}, "notes": ["The least direct gap is taken within one spin.", "HSE06's band edges were sought on its k-mesh, at points where the ground state's bands lie at or near their edges, and where its own levels pointed to a narrower gap. So a place that symmetry doesn't fix is usually taken from those bands, and is only rough.", "Spin–orbit coupling, which is left out, splits a partly filled f shell, and may change this gap markedly.", "Coordinates of k are in the reciprocal axes of the conventional cell.", "The remaining notes are on the crystal's structure and ground state.", "r²SCAN leaves the 4f electron of trivalent Ce at the Fermi level, which can make an insulator a metal. A partly filled 4f shell has several states in r²SCAN, and a calculation can end in one that is up to 0.1 eV per atom above the lowest.", "r²SCAN can choose the wrong magnetic order, or give one to a crystal that really has none."], "structure": {"cell": {"a": 6.669}, "sites": [["Ce", "4a", 0, 0, 0], ["Rh", "4c", 0.25, 0.25, 0.25], ["Te", "4b", 0.5, 0.5, 0.5]], "relaxed_in": "r²SCAN", "starting_structure": "a calculated one from the Alexandria database"}, "values": {"band_gap_eV": 1.25, "gap_type": "indirect", "valence_top_at": "Γ", "conduction_bottom_at": "near k = (0.44, 0, 0)", "least_direct_gap_eV": 1.52, "least_direct_gap_at": "Γ", "band_gap_with_spin_orbit_eV": null}, "ground_state": {"method": "r²SCAN", "program": "dft", "energy_above_hull_meV_per_atom": 49, "band_gap_eV": 0.35, "band_gap_with_spin_orbit_eV": 0.31, "magnetic_order": "ferromagnetic"}, "notes_on_the_results": {"notes": ["Both edges belong to the minority spin.", "HSE06 with spin–orbit coupling isn't set up here for magnets. The change that the coupling makes in r²SCAN would leave a gap of 1.22 eV, but what it does to this partly filled shell there needn't hold in HSE06."]}, "run_times": {"this_property": ["HSE06 single point with band energies (3 atoms, 5×5×5 k-mesh, bands at 7 k-points, spin-polarised): 64 s on 16 vCPUs (Intel Xeon)."]}}